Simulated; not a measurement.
{"formula": "La2Ni4Ge3Sb", "space_group": "P4mm", "property": "plasma frequency and Fermi velocity", "method": {"name": "r²SCAN", "program": "The DFT code and BoltzTraP2 26.3.1", "known_error": "In our tests on 28 metals, its plasma frequencies missed the measured ones by 13% in the median and were mostly too high, most of all in the magnets Fe and FeSn, at 1.7 and 2.6 times the measured."}, "notes": ["BoltzTraP2 interpolated the bands from 720 irreducible k-points. The sums over the Fermi surface are at 300 K, without spin–orbit coupling. The plasma frequency is Drude's, unscreened. All electrons are taken to have one mean free path λ, which isn't calculated. Correlations that make electrons heavier are left out."], "structure": {"cell": {"a": 4.233, "c": 10.123}, "sites": [["La", "1a", 0, 0, 0], ["La", "1b", 0.5, 0.5, 0.486], ["Ni", "2c", 0.5, 0, 0.242], ["Ni", "2c", 0.5, 0, 0.7242], ["Ge", "1a", 0, 0, 0.3518], ["Ge", "1a", 0, 0, 0.6169], ["Ge", "1b", 0.5, 0.5, 0.1387], ["Sb", "1b", 0.5, 0.5, 0.8562]], "relaxed_in": "r²SCAN", "starting_structure": "a calculated one, made by putting other elements into a structure from the Materials Project or the Crystallography Open Database and relaxing it with the learned potential PET-OMat"}, "values": {"plasma_frequency_eV": 4.22, "rms_fermi_velocity_1e5_m_per_s": 4.26, "resistivity_times_mean_free_path_1e-16_ohm_m2": 13.2, "lowest_plasma_frequency_eV": 3.89, "highest_plasma_frequency_eV": 4.8, "resistivity_times_mean_free_path_along_best_axis_1e-16_ohm_m2": 11.8, "resistivity_times_mean_free_path_along_worst_axis_1e-16_ohm_m2": 14.1}, "ground_state": {"method": "r²SCAN", "program": "dft", "energy_above_hull_meV_per_atom": 40, "magnetic_order": "none"}, "notes_on_the_results": {"notes": ["The plasma frequency is 3.89 eV in the ab plane and 4.80 along c, with a root mean square of 4.22. On their own k-mesh, these sums have 0.68 states per eV and atom at the Fermi level.", "The resistivity times λ is 14.1 × 10⁻¹⁶ Ω m² in the ab plane and 11.8 along c, with a harmonic mean of 13.2."]}, "run_times": {"this_property": ["r²SCAN single point with band energies (10 atoms, 256 k-points, bands at 50 k-points): 24 s on 4 vCPUs (AMD EPYC).", "r²SCAN single point with band energies, 6 runs (10 atoms, 256 k-points): from 15 s (bands at 126 k-points) to 36 s (bands at 720 k-points) on 16 vCPUs (AMD EPYC), summing to 2.8 min.", "BoltzTraP2, band interpolation and Boltzmann transport, 4 runs (10 atoms, 7 bands): from 5 s (50 irreducible k-points) to 8 s (720 irreducible k-points) on 4 vCPUs (Intel Xeon), summing to 24 s.", "Together these used 49 vCPU-minutes."]}}